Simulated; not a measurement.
{"formula": "CaRuBN", "space_group": "P4/nmm", "property": "electric field gradients and quadrupole couplings", "method": {"name": "r²SCAN", "program": "dft", "known_error": "In our tests on 74 crystals, none a known magnet or with a U, 83 quadrupole couplings lay typically 10% from the measured ones, but small ones can be far off, and in four salts with nearly degenerate d orbitals Fe's Mössbauer splittings were mostly 1.6 to 3 times too large."}, "notes": ["The gradients are for atoms at rest. Vzz is the tensor's principal value of largest size. A coupling is the size of eQVzz/h, for the isotope's tabulated quadrupole moment Q (Stone, IAEA, INDC(NDS)-0833, 2021).", "The gradients are those of the magnetic state, whose order, uneven filling of the orbitals or slight distortion can give a site a gradient or an asymmetry that the structure's symmetry forbids. Where it makes a site's atoms differ, the largest is given. An NQR line leaves out the hyperfine field of that order, which would split it.", "The remaining notes are on the crystal's structure and ground state.", "r²SCAN can give a metal moments that are too large, or that the real one lacks, and can choose the wrong order."], "caution": "Some of these results are doubtful; see the notes after them.", "values": {"sites": {"Ca": {"Vzz_1e21_V_per_m2": 0.2, "asymmetry": 0.0, "isotope": "43Ca", "quadrupole_coupling_size_MHz": 0.202, "highest_NQR_line_MHz": 0.043}, "Ru": {"Vzz_1e21_V_per_m2": -1.16, "asymmetry": 0.0, "isotope": "101Ru", "quadrupole_coupling_size_MHz": 12.8, "highest_NQR_line_MHz": 3.85}, "B": {"Vzz_1e21_V_per_m2": -2.29, "asymmetry": 0.0, "Vzz_axis": "along c (towards a neighbouring N)", "isotope": "11B", "quadrupole_coupling_size_MHz": 2.24, "highest_NQR_line_MHz": 1.12}, "N": {"Vzz_1e21_V_per_m2": -2.2, "asymmetry": 0.0, "isotope": "14N", "quadrupole_coupling_size_MHz": 1.09, "highest_NQR_line_MHz": 0.816}}}, "structure": {"origin_choice": 2, "cell": {"a": 3.59, "c": 8.04}, "sites": [["Ca", "2c", 0.25, 0.25, 0.3483], ["Ru", "2a", 0.75, 0.25, 0], ["B", "2c", 0.25, 0.25, 0.819], ["N", "2c", 0.25, 0.25, 0.6483]], "relaxed_in": "r²SCAN", "starting_structure": "a calculated one from the Alexandria database"}, "ground_state": {"method": "r²SCAN", "program": "dft", "energy_above_hull_meV_per_atom": 102, "magnetic_order": "ferromagnetic", "kind_of_order_is_decided_in_this_method": false}, "notes_on_the_results": {"notes": ["By Löwdin's projections, B's p orbital along the axis of Vzz holds 0.88 electrons, and the two across it 0.75 each on average. These counts move charge from anions to cations, so they compare only between sites with like neighbours, and to about 0.03 electron. In our tests an imbalance of under 0.2 electron followed the gradient poorly.", "At Ca, Ru and N, a coarser mesh of k-points may change the gradient by up to a quarter, or by 0.04 × 10²¹ V/m² where it is small.", "The remaining notes are on the crystal's structure and ground state.", "The magnetic order is undecided, since the lowest states are too close to rank with confidence.", "The ground state leaves out spin–orbit coupling, which is strong on Ru, and can change or remove the moments, and with them the order and any gap."]}, "run_times": {"this_property": ["r²SCAN single point with electric field gradients, 2 runs (8 atoms, spin-polarised): 26 s (1,800 k-points) and 27 s (3,584 k-points) on 16 vCPUs (Intel Xeon).", "r²SCAN single point (8 atoms, 800 k-points, spin-polarised): 23 s on 4 vCPUs (AMD EPYC).", "Together these used 16 vCPU-minutes."]}}